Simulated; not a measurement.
{"formula": "CaAu8Zn4", "space_group": "I4/mmm", "property": "relaxed structure and formation energy", "method": {"name": "r²SCAN", "program": "dft", "known_error": "On alloys and other crystals with few anions or none in our tests, it missed measured formation enthalpies by 0.05 eV per atom and volumes by 1.5% on average. Its competing phases and elements may have used any of our builds. Put on one zero, their energies agreed within 0.13 meV per atom in nine of ten, but about one magnetic run in fifty ended in another state."}, "notes": ["A learned potential took the relaxation's first steps, and DFT finished it. No distortion of lower symmetry was looked for, except any that an order of spins or orbitals brings, so the crystal may be unstable against one.", "The values with spin–orbit coupling rest on a further run, with no atom moved. All the others leave it out.", "The hull is built from a list of measured and predicted phases of these elements, in the same method. Most of those were relaxed by a learned potential and then loosely by DFT, which in a few left the potential's cell as it was.", "In our tests the cohesive energies of 22 transition metals missed by 0.4 eV per atom on average, and a compound carries its elements' errors in proportion.", "The states at the Fermi level are averaged over about 0.1 eV.", "A label such as Au1 counts that element's sites, in the structure's order.", "The formation energy is relative to fcc Ca, fcc Au and hcp Zn.", "Our list of phases has no other structure of this formula, so none was compared."], "structure": {"cell": {"a": 9.168, "c": 5.398}, "sites": [["Ca", "2a", 0, 0, 0], ["Au", "8i", 0.3327, 0, 0], ["Au", "8j", 0.2798, 0.5, 0], ["Zn", "8f", 0.25, 0.25, 0.25]], "relaxed_in": "r²SCAN", "before_relaxation": {"source": "a calculated one from the Open Quantum Materials Database", "space_group": "I4/mmm", "cell": {"a": 9.284, "c": 5.452}, "sites": [["Ca", "2a", 0, 0, 0], ["Au", "8i", 0.3343, 0, 0], ["Au", "8j", 0.2806, 0.5, 0], ["Zn", "8f", 0.25, 0.25, 0.25]]}}, "values": {"formation_energy_eV_per_atom": -0.363, "energy_above_hull_meV_per_atom": 0, "cohesive_energy_eV_per_atom": 3.08, "band_gap_eV": 0.0, "states_at_fermi_level_per_eV_per_atom": 0.27, "unenhanced_sommerfeld_coefficient_mJ_per_K2_per_mol_of_atoms": 0.64, "density_g_per_cm3": 13.74, "volume_Å3_per_atom": 17.45, "magnetic_order": "none", "formation_energy_with_spin_orbit_eV_per_atom": -0.366, "band_gap_with_spin_orbit_eV": 0.0, "states_at_fermi_level_with_spin_orbit_per_eV_per_atom": 0.29, "dimensions_of_bonding": 3, "is_polar": false, "nearest_neighbours_Å": {"Au–Zn": 2.67, "Ca–Au": 3.05}, "neighbours": {"Ca": "12 Au (4 at 3.05 and 8 at 3.37 Å) and 8 Zn at 3.51 Å", "Au1": "4 Zn at 2.77 Å, 9 Au (5 at 2.89 to 3.07 and 4 at 3.46 Å) and 1 Ca at 3.05 Å", "Au2": "4 Zn at 2.67 Å, 6 Au (2 at 2.86, 2 at 2.89 and 2 at 2.99 Å) and 2 Ca at 3.37 Å [distorted icosahedron]", "Zn": "8 Au (4 at 2.67 and 4 at 2.77 Å), 2 Zn at 2.70 Å and 2 Ca at 3.51 Å [icosahedron]"}, "lowest_mixture_of_other_formulas": [{"formula": "Ca2Au9Zn3", "space_group": "C2/c", "share_of_atoms": 0.538, "formation_energy_eV_per_atom": -0.488, "structure_is_from": "Alexandria"}, {"formula": "Au5Zn3", "space_group": "Ibam", "share_of_atoms": 0.308, "formation_energy_eV_per_atom": -0.192, "structure_is_from": "the Materials Project"}, {"formula": "AuZn", "space_group": "P2_13", "share_of_atoms": 0.154, "formation_energy_eV_per_atom": -0.232, "structure_is_by_analogy": true}], "energy_above_that_mixture_meV_per_atom": -6}, "notes_on_the_results": {"notes": ["The AuZn in the mixture lies 10 meV per atom below a measured form, which is in space group Pm-3m (COD 1510322).", "The relaxed crystal is itself among the listed phases, one from OQMD.", "No lower state came from starting with parallel spins."]}, "run_times": {"relaxation_and_ground_state": ["The learned potential PET-MAD, first guess at the structure, which DFT may not use (13 atoms): 13 s on 4 vCPUs (AMD EPYC).", "r²SCAN single point, 5 runs (13 atoms): from 10 s (45 k-points, spin-polarised) to 28 s (384 k-points) on 4 vCPUs (AMD EPYC), summing to 92 s.", "r²SCAN relaxation, 2 runs (13 atoms): 14 s (384 k-points, 4 steps) and 17 s (160 k-points, 5 steps) on 16 vCPUs (AMD EPYC).", "r²SCAN single point with band energies (13 atoms, 180 k-points, bands at 129 k-points): 18 s on 16 vCPUs (AMD EPYC).", "r²SCAN single point with density of states (13 atoms, 6×6×6 k-mesh, 12×12×12 k-mesh for the density of states): 16 s on 16 vCPUs (AMD EPYC).", "r²SCAN+SOC single point with density of states (13 atoms, 6×6×6 k-mesh, 12×12×12 k-mesh for the density of states): 60 s on 16 vCPUs (AMD EPYC).", "Together these used 40 vCPU-minutes."]}}